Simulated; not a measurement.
{"material": "amorphous Si₅₄H₄₆ at 1.704 g/cm³", "nominal_atomic_percent": {"H": 46.0, "Si": 54.0}, "how_its_cells_were_made": "Learned potentials (NEPs) cooled 6 melts of about 148 atoms (starting temperature 2200 to 2500 K) at 5.1 to 21 K/ps, at the stated density. Of several coolings of each, the amorphous one of lowest energy was annealed by the learned potential PET-MAD. The amorphous ones were 6 from NEP89. VASP, in r²SCAN+rVV10 without spin, then relaxed each glass's atoms at 0 K. Springs hindered gas molecules from forming while it was hot. The density is an input. So fast a quench leaves far more dangling bonds than a real film has, and the composition may really crystallise or unmix.", "cell": "Number 3 of 6. One cell's values scatter about the glass's.", "atoms_in_the_cell": {"H": 68, "Si": 80}, "structure": {"method": "A learned potential's quench, last relaxed in r²SCAN+rVV10 by our DFT code.", "cubic_cell_side_angstrom": 13.116, "positions_angstrom": {"H": [[0.5, 5.74, 7.79], [7.08, 4.42, 3.02], [6.01, 5.14, 7.54], [10.53, 11.64, 10.76], [3.07, 1.72, 12.74], [6.12, 11.87, 0.31], [6.32, 5.89, 0.95], [7.22, 7.79, 12.7], [8.01, 8.31, 8.38], [5.01, 5.42, 11.13], [11.68, 5.63, 12.74], [7.53, 0.31, 2.07], [0.65, 2.21, 4.3], [2.42, 9.12, 7.33], [4.55, 7.36, 4.44], [12.82, 10.03, 6.69], [3.65, 11.55, 5.75], [11.73, 5.55, 5.27], [11.73, 1.47, 11.64], [11.03, 2.65, 3.39], [7.2, 3.26, 11.38], [1.12, 2.93, 2.04], [10.75, 0.15, 0.09], [8.91, 4.13, 10.4], [8.39, 0.37, 0.15], [7.2, 5.84, 10.4], [0.04, 11.89, 12.46], [12.31, 3.09, 12.94], [2.25, 6.47, 11.41], [8.83, 7.75, 1.18], [1.49, 7.35, 9.27], [8.52, 5.06, 12.98], [4.37, 3.33, 0.26], [3.81, 12.49, 0.06], [3.04, 1.72, 1.77], [0.57, 7.89, 6.0], [6.97, 9.63, 9.53], [3.74, 9.65, 3.14], [3.43, 3.66, 11.51], [11.39, 6.36, 8.21], [4.27, 3.42, 2.6], [6.03, 9.11, 5.19], [2.4, 7.67, 3.4], [9.34, 6.25, 9.41], [10.51, 4.02, 0.79], [11.71, 12.52, 2.4], [5.72, 0.71, 12.98], [12.36, 1.29, 6.94], [10.34, 10.97, 8.45], [12.6, 4.79, 3.56], [2.16, 10.58, 12.6], [10.08, 4.06, 8.67], [8.93, 2.67, 12.71], [9.06, 7.96, 11.06], [2.25, 1.76, 5.47], [2.41, 6.55, 6.44], [11.86, 1.68, 1.61], [4.65, 6.81, 7.2], [5.48, 7.74, 9.69], [8.35, 6.4, 2.91], [9.85, 12.56, 3.39], [4.67, 10.89, 4.32], [10.22, 2.21, 7.26], [0.15, 11.03, 4.63], [11.56, 5.19, 10.72], [12.76, 7.67, 10.77], [10.4, 7.4, 4.33], [2.85, 4.26, 4.38]], "Si": [[1.72, 1.48, 12.15], [2.55, 12.09, 6.59], [0.53, 3.5, 12.43], [3.87, 9.96, 1.69], [9.36, 11.1, 11.52], [6.21, 2.6, 10.49], [7.74, 12.46, 10.49], [4.27, 12.72, 10.07], [12.64, 0.48, 1.98], [8.67, 6.22, 6.11], [10.92, 3.49, 7.59], [10.52, 4.8, 5.7], [9.07, 8.22, 7.34], [6.18, 12.69, 8.65], [3.03, 4.56, 8.74], [8.9, 12.19, 6.03], [10.24, 12.35, 7.86], [0.58, 12.27, 5.35], [11.65, 1.19, 10.18], [0.16, 12.71, 9.41], [0.98, 7.77, 2.96], [4.13, 8.0, 0.41], [9.39, 0.72, 9.46], [8.54, 1.28, 5.01], [2.85, 11.99, 1.11], [3.82, 4.14, 1.38], [11.92, 8.75, 10.17], [9.49, 12.5, 0.28], [2.96, 1.34, 6.71], [9.07, 3.83, 0.51], [2.17, 0.77, 9.98], [0.94, 0.85, 3.78], [12.42, 12.94, 7.21], [0.04, 5.7, 2.52], [6.05, 10.54, 0.98], [11.23, 7.84, 8.11], [7.45, 4.75, 7.42], [5.28, 6.19, 3.87], [8.1, 3.42, 2.6], [12.94, 4.66, 10.52], [5.82, 11.82, 4.4], [1.18, 5.9, 9.12], [9.85, 3.12, 4.17], [2.31, 10.34, 8.18], [3.9, 10.43, 9.93], [10.06, 8.88, 11.69], [11.86, 6.54, 0.78], [3.63, 5.79, 6.85], [9.06, 9.82, 5.61], [4.43, 4.18, 10.54], [7.54, 6.73, 4.12], [7.17, 1.34, 3.07], [0.48, 10.41, 9.79], [5.06, 0.89, 3.93], [9.54, 11.49, 2.39], [11.1, 9.73, 2.37], [2.25, 7.71, 12.23], [8.3, 5.21, 9.6], [1.91, 2.51, 8.44], [6.12, 8.77, 12.53], [4.97, 6.14, 1.55], [2.16, 9.84, 11.31], [5.89, 0.52, 11.51], [0.82, 12.79, 0.25], [7.34, 10.76, 2.89], [12.73, 2.93, 8.95], [3.05, 0.59, 2.73], [10.22, 8.17, 0.84], [10.88, 8.8, 4.5], [6.7, 11.9, 6.56], [0.54, 8.0, 0.61], [4.18, 4.45, 5.04], [12.44, 8.65, 6.27], [0.33, 9.85, 2.02], [7.28, 9.01, 4.38], [7.37, 1.67, 8.63], [4.93, 2.33, 5.78], [1.46, 4.22, 1.34], [5.78, 9.09, 10.23], [7.17, 2.56, 6.53]]}}, "density": {"method": "It's an input.", "g_per_cm3": 1.7}, "pressure": {"method": "The static pressure at that density, in r²SCAN+rVV10 by our DFT code.", "known_error": "It was within 1.5 GPa of VASP's in 19 films. It depends on the quench, and isn't a prediction of a deposited film's stress.", "gpa": 1.0}, "thermal_conductivity": {"method": "Calculated by the harmonic theory of Allen and Feldman, in r²SCAN+rVV10 without spin, by our plane-wave PAW DFT code. That relaxed the cell's atoms again at its volume, to 0.003 eV/Å, and found its force constants by perturbation theory, at 500 eV and the k-point (¼, ¼, ¼). They were interpolated to 4×4×4 wavevectors. The long-ranged forces of the Born charges are left out in this cell, where the filled and empty levels at that k-point, which may be a defect's, lie within 0.5 eV, and the levels there are smeared by 0.05 eV. A mode's diffusivity sums its couplings to the others by the heat flux, and we gave that sum's delta function a Gaussian's standard deviation of 1.1 meV, which is four spacings of the lower half of the modes. The modes have Bose–Einstein statistics, and the structure is frozen at every temperature. Anharmonicity, the long free paths of sound waves, any electrons' heat and a film's interfaces are left out.", "known_error": "It failed its check, and can read far too low. For 17 films of silicon nitride, silicon and carbon at room temperature, it gave a median 0.7 of the measured value, and 0.4 to 1.0 for eight in ten. It told them apart no better than one constant does. Hydrogenated silicon came out at a third of the measured value, and a bulk diamond-like carbon at under a tenth. Three carbon films read 0.8 to 1.5 at room temperature, and 0.4 to 0.9 at 100 K.", "at_300_k_w_per_m_k": 0.413, "along_x_y_and_z_at_300_k_w_per_m_k": [0.453, 0.372, 0.414], "by_temperature_w_per_m_k": {"100 K": 0.256, "150 K": 0.319, "200 K": 0.361, "250 K": 0.391, "300 K": 0.413, "400 K": 0.439, "500 K": 0.454, "600 K": 0.463}}, "run_times": ["r²SCAN+rVV10 relaxation, perturbation theory and Allen–Feldman sums in our DFT code (148 atoms): 2,331 s on 16 vCPUs (AMD EPYC)."]}